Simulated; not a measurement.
{"material": "amorphous SiO₂/largely crystalline HfO₂ with an oxide layer of 50% Ce and 50% In", "family": "dipole layers between amorphous silica and largely crystalline hafnia", "design": {"dopant": "Ce", "codopant": "In", "share": 50}, "added_cations_1e14_per_cm2": {"Ce": 3.63, "In": 3.63}, "method": "Learned potentials made this structure. NEP89 quenched the two films, and PET-MAD relaxed them, and then, with every mass set to 25 u, melted the middle of the stack at 5000 K, held it at 3200 K for 4.5 ps, cooled it to 1400 K in 9 ps and then to 100 K, and relaxed it. r²SCAN at 500 eV (PAW, Γ point, dipole correction) then relaxed it for up to 12 steps, towards 0.12 eV/Å. Atoms tagged 0 stayed where the potentials put them, and those tagged 2 moved as one body. The undoped stacks' and crystalline oxides' values were calculated beforehand in the DFT code, with the same PAW files. A threshold shift is the vacuum step of a blank, which is the same stack with a layer of HfO₂, less this stack's.", "check_against_measurements": "This method missed its check: for six elements, differences between mean shifts were 0.32 V off, where 0.25 was allowed and predicting no change gives 0.44. That supports a large change's direction, and not its size. The other quantities are unchecked. No measured shift was compared for Ce. No measured shift was compared for In.", "limits": "There is no silicon channel, gate metal or fixed charge, and the layer was put at the interface by hand. The potentials have no explicit long-range electrostatics. PET-MAD's energies favour large dipoles more than r²SCAN's do, so it probably exaggerates differences between layers. The slab's free faces can set its gap. The melt's height is fixed by an assumed volume for each oxide, which the added thickness mostly repeats.", "note": "This is one small glass. Its step scatters from glass to glass by 0.6 to 1.2 V, depending on the layer, so only the mean of many is a prediction. A state's shares are as the DFT code divides it among the atoms, and another division would give other shares.", "zero_of_the_shifts": "The blank only adds HfO₂ to HfO₂, which should shift nothing, yet its vacuum step lies 0.26 ± 0.05 V from that of the stack with no layer, for an unknown cause. So the zero of these shifts is unsure by about that much, and those from the blank were mostly more negative than the measured ones.", "threshold_shift_of_all_cells_V": {"mean": -0.339, "standard_error": 0.061, "cells": 121, "mean_from_the_stack_with_no_layer": -0.083}, "r2SCAN": {"vacuum_step_hafnia_less_silica_eV": -1.032, "slab_gap_eV": 0.951, "highest_filled_state_shares": {"O": 0.92, "Si": 0.02, "Hf": 0.03, "In": 0.0, "Ce": 0.03}, "lowest_empty_state_shares": {"O": 0.03, "Si": 0.0, "Hf": 0.0, "In": 0.0, "Ce": 0.96}, "threshold_shift_V": -0.83, "largest_force_left_eV_per_angstrom": 0.084, "dopants": {"Ce": {"effective_coordination_number": 4.61, "oxygen_bond_angstrom": 2.226, "share_of_its_oxygens_on_Si": 0.5, "share_of_its_oxygens_on_Hf": 0.39}, "In": {"effective_coordination_number": 4.68, "oxygen_bond_angstrom": 2.123, "share_of_its_oxygens_on_Si": 0.5, "share_of_its_oxygens_on_Hf": 0.25}}, "Si_O_Si_bridges": 40, "oxygens_on_one_Si": 16, "O_O_bonds": 0}, "structure_from_the_learned_potentials": {"cell_angstrom": [10.5, 10.5, 29.0], "elements": "O O O O Si O Si O O O O O Si O O Si Si Si O Si Si O O O Si O Si O O Si O O O Si O O O O O Si Si O O Si O O O O O Si Si O O O O O O Si Si O Si O O O Si Si O O Si O O Si O Hf Hf O O O O O O O O O O O O Hf O O Hf Hf O O O Hf Hf O O Hf O Hf Hf O Hf Hf Hf Hf O O Hf O Hf O O O O O O O O O O Hf O O O O Hf Hf Hf Hf O O O O Hf O Hf O O Hf O O In O O O O In O Ce Ce O In Ce O O O O O Ce O In O O", "tags": "0100111100100001010001101111000100100000111011001000101111110001101011012121122222111221122212221112111211211122221211112111212221121222222121111111111111111111111111", "positions_angstrom": [[7.958, 3.794, 7.61], [3.671, 6.637, 12.562], [5.118, 6.359, 5.31], [9.864, 5.05, 6.059], [2.948, 9.589, 9.551], [0.974, 2.832, 9.844], [3.59, 5.048, 12.921], [6.065, 8.391, 10.007], [9.252, 0.925, 7.761], [0.346, 1.408, 5.628], [4.156, 4.214, 11.612], [6.62, 9.999, 7.624], [1.799, 3.466, 8.572], [5.679, 4.941, 7.398], [5.818, 0.955, 5.45], [10.193, 7.261, 12.24], [1.825, 1.175, 6.306], [6.269, 6.769, 10.222], [1.164, 7.209, 6.516], [4.845, 2.131, 6.001], [5.746, 4.946, 5.766], [5.967, 3.724, 9.664], [7.844, 2.386, 11.555], [1.703, 10.051, 6.311], [0.969, 1.308, 10.482], [6.772, 6.088, 11.625], [3.634, 8.708, 16.513], [4.861, 6.034, 9.841], [5.318, 7.782, 7.639], [0.31, 5.913, 7.09], [3.46, 8.271, 5.964], [4.969, 7.852, 16.637], [8.858, 8.914, 8.79], [5.643, 9.071, 8.572], [3.165, 8.556, 10.758], [2.117, 8.838, 8.39], [7.311, 4.863, 5.301], [4.976, 3.59, 5.249], [1.847, 2.175, 7.594], [2.095, 8.552, 6.791], [8.939, 7.356, 9.245], [1.482, 0.761, 16.252], [7.506, 0.386, 9.999], [9.296, 1.217, 6.131], [5.014, 5.84, 18.214], [3.286, 3.918, 9.12], [4.357, 10.012, 8.89], [9.771, 6.56, 8.116], [7.536, 6.528, 9.206], [6.4, 3.652, 8.082], [5.002, 7.804, 6.039], [8.697, 2.614, 5.555], [9.45, 7.327, 10.784], [8.28, 0.032, 5.582], [10.105, 0.477, 10.103], [6.806, 3.241, 13.996], [4.683, 4.823, 14.119], [8.868, 0.04, 9.121], [7.174, 0.841, 11.583], [2.162, 4.506, 13.392], [6.719, 10.214, 5.986], [3.318, 1.574, 5.728], [5.481, 2.404, 7.511], [9.622, 0.52, 14.914], [5.48, 3.641, 14.862], [8.514, 4.124, 6.113], [2.238, 0.467, 9.957], [6.064, 8.851, 5.362], [4.505, 4.458, 10.049], [4.459, 2.314, 14.942], [1.253, 4.799, 7.823], [2.665, 7.813, 12.098], [6.339, 2.492, 21.927], [3.92, 9.673, 19.651], [7.803, 2.49, 23.32], [9.224, 4.506, 15.786], [9.538, 3.218, 13.581], [1.085, 5.993, 21.93], [1.086, 9.497, 21.927], [1.088, 2.496, 21.937], [9.061, 9.506, 21.729], [3.85, 7.746, 23.686], [7.749, 4.25, 19.828], [5.014, 0.842, 20.151], [10.275, 8.236, 15.97], [6.656, 4.238, 23.749], [3.813, 9.507, 21.73], [8.925, 9.37, 19.502], [5.424, 9.671, 18.345], [3.848, 4.244, 23.697], [5.226, 7.741, 22.22], [7.808, 5.99, 23.319], [10.307, 2.538, 18.037], [1.411, 7.745, 23.739], [9.064, 2.494, 21.738], [5.22, 0.743, 22.219], [1.07, 4.382, 18.289], [7.695, 2.641, 17.903], [2.855, 9.027, 18.016], [10.47, 0.746, 22.222], [2.518, 0.688, 19.652], [6.43, 0.868, 18.008], [1.021, 0.885, 18.304], [6.661, 7.741, 23.745], [6.235, 7.654, 18.23], [3.7, 2.479, 19.611], [7.808, 9.494, 23.316], [3.685, 5.843, 19.642], [2.474, 4.187, 19.815], [10.269, 0.847, 20.062], [2.558, 5.993, 23.316], [6.335, 9.492, 21.93], [2.556, 2.494, 23.324], [9.096, 4.245, 23.693], [10.24, 6.006, 17.968], [1.404, 0.743, 23.748], [5.115, 2.424, 18.139], [1.023, 1.343, 12.096], [4.727, 7.73, 19.994], [10.27, 4.267, 19.997], [9.095, 0.742, 23.694], [2.173, 6.263, 18.399], [2.397, 2.58, 17.99], [8.874, 6.043, 19.55], [6.653, 0.743, 23.745], [0.093, 9.56, 18.221], [3.846, 0.746, 23.693], [1.407, 4.247, 23.751], [10.473, 7.746, 22.217], [8.94, 2.526, 19.594], [0.86, 7.723, 17.636], [10.472, 4.242, 22.225], [7.842, 9.037, 17.624], [9.063, 5.996, 21.733], [9.1, 7.747, 23.686], [3.815, 5.99, 21.733], [2.557, 9.497, 23.314], [3.813, 2.498, 21.738], [5.22, 4.239, 22.224], [6.868, 0.833, 16.014], [6.337, 5.989, 21.934], [6.324, 4.283, 18.322], [6.522, 9.052, 14.448], [1.254, 7.064, 11.84], [0.374, 4.736, 14.383], [9.675, 5.874, 12.981], [7.817, 0.665, 19.468], [10.236, 7.716, 19.999], [5.704, 0.766, 12.268], [5.357, 0.297, 14.309], [2.502, 8.971, 13.215], [8.45, 2.746, 15.748], [7.85, 4.362, 12.347], [5.005, 4.168, 20.08], [2.626, 2.468, 15.902], [1.134, 9.504, 14.703], [7.486, 6.022, 18.004], [7.647, 7.783, 19.859], [6.153, 4.035, 16.261], [2.256, 7.93, 15.988], [1.438, 4.164, 16.16], [8.254, 9.289, 15.277], [3.811, 10.026, 15.56], [9.688, 1.269, 12.889], [10.077, 8.518, 13.258], [8.152, 0.01, 12.585]]}, "structure_after_r2SCAN": {"cell_angstrom": [10.5, 10.5, 29.0], "elements": "O O O O Si O Si O O O O O Si O O Si Si Si O Si Si O O O Si O Si O O Si O O O Si O O O O O Si Si O O Si O O O O O Si Si O O O O O O Si Si O Si O O O Si Si O O Si O O Si O Hf Hf O O O O O O O O O O O O Hf O O Hf Hf O O O Hf Hf O O Hf O Hf Hf O Hf Hf Hf Hf O O Hf O Hf O O O O O O O O O O Hf O O O O Hf Hf Hf Hf O O O O Hf O Hf O O Hf O O In O O O O In O Ce Ce O In Ce O O O O O Ce O In O O", "tags": "0100111100100001010001101111000100100000111011001000101111110001101011012121122222111221122212221112111211211122221211112111212221121222222121111111111111111111111111", "positions_angstrom": [[7.958, 3.794, 7.61], [3.558, 6.671, 12.495], [5.118, 6.359, 5.31], [9.864, 5.05, 6.059], [2.959, 9.59, 9.526], [0.966, 2.834, 9.84], [3.647, 5.109, 12.862], [6.1, 8.42, 9.996], [9.252, 0.925, 7.761], [0.346, 1.408, 5.628], [4.175, 4.247, 11.58], [6.62, 9.999, 7.624], [1.799, 3.466, 8.572], [5.679, 4.941, 7.398], [5.818, 0.955, 5.45], [10.167, 7.566, 12.171], [1.825, 1.175, 6.306], [6.242, 6.802, 10.195], [1.164, 7.209, 6.516], [4.845, 2.131, 6.001], [5.746, 4.946, 5.766], [5.973, 3.74, 9.656], [8.008, 2.575, 11.311], [1.703, 10.051, 6.311], [1.011, 1.296, 10.46], [6.725, 6.206, 11.63], [3.76, 9.096, 16.182], [4.853, 6.05, 9.802], [5.318, 7.782, 7.639], [0.31, 5.913, 7.09], [3.46, 8.271, 5.964], [5.111, 8.282, 16.327], [8.858, 8.914, 8.79], [5.643, 9.071, 8.572], [3.23, 8.505, 10.659], [2.117, 8.838, 8.39], [7.311, 4.863, 5.301], [4.976, 3.59, 5.249], [1.847, 2.175, 7.594], [2.095, 8.552, 6.791], [8.907, 7.358, 9.209], [1.663, 1.373, 15.8], [7.539, 0.463, 9.934], [9.296, 1.217, 6.131], [5.235, 6.277, 17.799], [3.286, 3.915, 9.11], [4.357, 10.012, 8.89], [9.771, 6.56, 8.116], [7.517, 6.501, 9.194], [6.4, 3.652, 8.082], [5.002, 7.804, 6.039], [8.697, 2.614, 5.555], [9.389, 7.312, 10.75], [8.28, 0.032, 5.582], [10.147, 0.46, 10.087], [6.972, 3.591, 13.63], [4.772, 5.114, 14.031], [8.893, 0.045, 9.108], [7.199, 1.099, 11.437], [2.301, 4.39, 13.432], [6.719, 10.214, 5.986], [3.318, 1.574, 5.728], [5.481, 2.404, 7.511], [9.747, 0.931, 14.692], [5.713, 3.95, 14.608], [8.514, 4.124, 6.113], [2.276, 0.475, 9.931], [6.064, 8.851, 5.362], [4.513, 4.471, 10.019], [4.69, 2.652, 14.724], [1.253, 4.799, 7.823], [2.651, 7.908, 12.029], [6.637, 2.999, 21.525], [4.156, 10.172, 19.255], [8.102, 2.997, 22.918], [9.335, 4.81, 15.552], [9.728, 3.599, 13.243], [1.384, 6.499, 21.528], [1.384, 10.004, 21.525], [1.387, 3.002, 21.535], [9.36, 10.012, 21.328], [4.148, 8.253, 23.284], [8.026, 4.747, 19.443], [5.306, 1.334, 19.722], [10.451, 8.716, 15.631], [6.954, 4.745, 23.347], [4.111, 10.014, 21.329], [9.165, 9.869, 19.102], [5.629, 10.141, 17.934], [4.146, 4.751, 23.295], [5.524, 8.248, 21.819], [8.107, 6.496, 22.917], [10.543, 3.036, 17.653], [1.709, 8.252, 23.337], [9.362, 3.0, 21.336], [5.518, 1.25, 21.817], [1.322, 4.905, 17.982], [7.92, 3.056, 17.608], [3.029, 9.522, 17.673], [10.768, 1.252, 21.82], [2.794, 1.21, 19.237], [6.62, 1.361, 17.765], [1.281, 1.412, 17.892], [6.96, 8.247, 23.343], [6.442, 8.132, 17.862], [3.943, 2.992, 19.206], [8.107, 10.001, 22.914], [3.954, 6.338, 19.26], [2.755, 4.679, 19.46], [10.568, 1.367, 19.666], [2.856, 6.499, 22.914], [6.634, 9.999, 21.529], [2.855, 3.001, 22.922], [9.394, 4.751, 23.291], [10.437, 6.481, 17.595], [1.702, 1.249, 23.346], [5.348, 2.94, 17.764], [1.088, 1.333, 12.072], [5.002, 8.221, 19.585], [10.533, 4.762, 19.637], [9.394, 1.249, 23.292], [2.371, 6.799, 18.145], [2.638, 3.116, 17.571], [9.099, 6.539, 19.169], [6.951, 1.25, 23.343], [0.299, 10.122, 17.776], [4.144, 1.252, 23.291], [1.706, 4.753, 23.349], [10.772, 8.252, 21.815], [9.22, 3.008, 19.227], [1.023, 8.206, 17.357], [10.77, 4.749, 21.823], [8.063, 9.481, 17.268], [9.361, 6.502, 21.331], [9.398, 8.253, 23.284], [4.114, 6.497, 21.331], [2.855, 10.004, 22.912], [4.111, 3.004, 21.337], [5.519, 4.746, 21.822], [7.032, 1.267, 15.733], [6.635, 6.495, 21.532], [6.587, 4.766, 17.961], [6.584, 9.382, 14.234], [1.205, 7.227, 11.784], [0.453, 5.152, 14.249], [9.654, 6.264, 13.038], [8.077, 1.128, 19.159], [10.53, 8.24, 19.541], [5.708, 1.116, 12.038], [5.481, 0.654, 14.094], [2.56, 9.145, 13.032], [8.619, 3.021, 15.486], [8.113, 4.633, 12.075], [5.289, 4.668, 19.7], [2.75, 3.125, 15.406], [1.302, 10.017, 14.465], [7.706, 6.521, 17.634], [7.908, 8.272, 19.5], [6.494, 4.405, 15.919], [2.387, 8.31, 15.711], [1.632, 4.832, 15.926], [8.388, 9.626, 14.921], [3.859, 10.382, 15.19], [9.69, 1.593, 12.678], [10.049, 8.935, 12.983], [8.107, 0.343, 12.558]]}, "run_times": ["melt and quench of 2 cells with the learned potential PET-MAD, 64 runs (166 atoms): 2,064 to 6,425 s each on 4 vCPUs (AMD EPYC, Intel Xeon).", "r²SCAN relaxation, 127 runs (166 atoms): 439 to 4,465 s each on 16 vCPUs (AMD EPYC, Intel Xeon).", "HSE06 single point, 4 runs (166 atoms): 802 to 1,595 s each on 16 vCPUs (AMD EPYC, Intel Xeon).", "r²SCAN relaxation, with no result as it passed its time limit: 21,604 s on 16 vCPUs (AMD EPYC)."]}